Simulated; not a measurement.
{"formula": "CdCON2H4Cl2", "space_group": "P-1", "property": "relaxed structure and formation energy", "method": {"name": "r²SCAN+rVV10", "program": "dft", "known_error": "On molecular and organic crystals with hydrogen in our tests, none with a Hubbard U, it put 14 formation energies 0.1 eV per atom below their measured enthalpies, and made volumes 5% too small, on average. Its competing phases and elements may have used any of our builds. Put on one zero, their energies agreed within 0.13 meV per atom in nine of ten, but about one magnetic run in fifty ended in another state."}, "notes": ["DFT took every step of the relaxation. No distortion of lower symmetry was looked for, except any that an order of spins or orbitals brings, so the crystal may be unstable against one.", "The hull is built from a list of measured and predicted phases of these elements, in the same method. Most of those were relaxed by a learned potential and then loosely by DFT, which in a few left the potential's cell as it was.", "The formation energy leaves out zero-point energy, which matters with so much hydrogen, and in our tests those of compounds rich in N–H bonds lay 0.06 to 0.19 eV per atom below their measured enthalpies.", "A label such as N1 counts that element's sites, in the structure's order.", "The formation energy is relative to hcp Cd, graphite, O₂ molecules, N₂ molecules, H₂ molecules and Cl₂ molecules.", "Our list of phases has no other structure of this formula, so none was compared.", "The gap in r²SCAN+rVV10 is typically 20 to 30% too narrow, by our tests."], "values": {"formation_energy_eV_per_atom": -0.823, "energy_above_hull_meV_per_atom": 11, "cohesive_energy_eV_per_atom": 3.86, "band_gap_eV": 4.28, "gap_is_direct": false, "least_direct_gap_eV": 4.37, "density_g_per_cm3": 2.88, "volume_Å3_per_atom": 12.78, "magnetic_order": "none", "dimensions_of_bonding": 1, "is_polar": false, "nearest_neighbours_Å": {"N–H": 1.01, "C–O": 1.27, "Cd–O": 2.24, "H–Cl": 2.36}, "neighbours": {"Cd": "1 O at 2.24 Å and 5 Cl at 2.57 to 2.77 Å [CdOCl₅ octahedron, angles 82 to 101°]", "C": "1 O at 1.27 Å and 2 N at 1.33 and 1.34 Å", "O": "1 C at 1.27 Å and 1 Cd at 2.24 Å (C–O–Cd 134°)", "N1 and N2": "2 H at 1.01 to 1.02 Å (118° apart) and 1 C at 1.33 to 1.34 Å", "H1": "1 N at 1.02 Å, facing 1 O at 1.95 Å (N–H···O 175°)", "H2 and H4": "1 N at 1.01 Å, facing 1 Cl at 2.36 to 2.43 Å (N–H···Cl 156 to 165°)", "H3": "1 N at 1.01 Å, facing 1 Cl at 2.56 Å (N–H···Cl 151°)", "Cl1": "1 H at 2.36 Å (bonded to another atom) and 3 Cd (1 at 2.65, 1 at 2.67 and 1 at 2.77 Å)", "Cl2": "1 H at 2.43 Å (bonded to another atom) and 2 Cd at 2.57 and 2.58 Å (Cd–Cl–Cd 93°)"}, "shortest_distances_of_other_pairs_Å": {"Cd–Cd": 3.74}, "lowest_mixture_of_other_formulas": [{"formula": "NH4CdCl3", "space_group": "Pnma", "share_of_atoms": 0.364, "formation_energy_eV_per_atom": -0.954, "structure_is_from": "the Materials Project"}, {"formula": "Cd(NH3)2Cl2", "space_group": "C2/m", "share_of_atoms": 0.222, "formation_energy_eV_per_atom": -0.738, "structure_is_from": "the Materials Project"}, {"formula": "CdCO3", "space_group": "R-3c", "share_of_atoms": 0.151, "formation_energy_eV_per_atom": -1.547, "structure_is_from": "the Materials Project"}, {"formula": "NH4Cl", "space_group": "P-43m", "share_of_atoms": 0.121, "formation_energy_eV_per_atom": -0.706, "structure_is_from": "the Materials Project"}, {"formula": "N2", "space_group": "P4_2/mnm", "share_of_atoms": 0.081, "formation_energy_eV_per_atom": -0.047, "structure_is_from": "the Materials Project"}, {"formula": "C", "share_of_atoms": 0.061}], "energy_above_that_mixture_meV_per_atom": 11}, "measured": ["Measured at an unlisted temperature: a = 3.778 Å, b = 8.125 Å, c = 10.051 Å, α = 74.80°, β = 81.77° and γ = 81.78° (Kristallografiya 41, 669, 1996; COD 1537193). The relaxed volume is 4.0% smaller. In the measured cell, the relaxed fractional coordinates put every atom within 0.29 Å of its measured place.", "Measured: volume 13.31 Å³/atom (diffraction)."], "structure": {"cell": {"a": 3.739, "b": 8.072, "c": 9.648, "alpha": 76.63, "beta": 85.81, "gamma": 83.45}, "sites": [["Cd", "2i", 0.2633, 0.3823, 0.1828], ["C", "2i", 0.3221, 0.9713, 0.3135], ["O", "2i", 0.2145, 0.1228, 0.3245], ["N", "2i", 0.2288, 0.8386, 0.4151], ["N", "2i", 0.4802, 0.0613, 0.8011], ["H", "2i", 0.0828, 0.8579, 0.5041], ["H", "2i", 0.3343, 0.7182, 0.4134], ["H", "2i", 0.3727, 0.182, 0.801], ["H", "2i", 0.3698, 0.964, 0.8697], ["Cl", "2i", 0.19, 0.695, 0.9894], ["Cl", "2i", 0.2933, 0.5015, 0.6816]], "relaxed_in": "r²SCAN+rVV10", "before_relaxation": {"source": "a measured one from the Crystallography Open Database", "space_group": "P-1", "cell": {"a": 3.778, "b": 8.125, "c": 10.051, "alpha": 74.8, "beta": 81.77, "gamma": 81.78}, "sites": [["Cd", "2i", 0.2319, 0.3791, 0.1792], ["C", "2i", 0.314, 0.968, 0.3087], ["O", "2i", 0.212, 0.1179, 0.3185], ["N", "2i", 0.22, 0.8369, 0.412], ["N", "2i", 0.491, 0.0653, 0.8045], ["H", "2i", 0.116, 0.858, 0.488], ["H", "2i", 0.318, 0.737, 0.409], ["H", "2i", 0.401, 0.167, 0.801], ["H", "2i", 0.412, 0.982, 0.867], ["Cl", "2i", 0.1856, 0.6927, 0.9877], ["Cl", "2i", 0.3529, 0.5134, 0.6903]]}}, "notes_on_the_results": {"notes": ["Through its 1 O and 5 Cl, Cd shares edges with 4 Cd, and a corner with 1 C. Through its 1 O and 2 N, C shares a corner with 1 Cd.", "The strongest bonds, judged by their lengths, form chains, and the shortest contact between those is O–H at 1.95 Å. Between atoms other than H it is O–N at 2.96 Å.", "No moments survive from a start with parallel spins.", "The band gap is indirect, from the zone-boundary point k = (0.5, 0, 0) to Γ. The least direct gap lies at Γ. Here k is in the reciprocal axes of the conventional cell."]}, "run_times": {"relaxation_and_ground_state": ["The learned potential PET-MAD, first guess at the structure, which DFT may not use (22 atoms): 22 s on 4 vCPUs (AMD EPYC).", "r²SCAN+rVV10 single point, 2 runs (22 atoms, 36 k-points, spin-polarised): 8 to 9 s each on 16 vCPUs (AMD EPYC).", "r²SCAN+rVV10 relaxation, 6 runs (22 atoms): from 9 s (24 k-points, 5 steps) to 25 s (36 k-points, 9 steps) on 16 vCPUs (AMD EPYC), summing to 1.8 min.", "r²SCAN+rVV10 single point with band energies, 2 runs (22 atoms, 36 k-points): 7 s (bands at 29 k-points) and 12 s (bands at 131 k-points) on 16 vCPUs (AMD EPYC).", "Together these used 40 vCPU-minutes."]}}